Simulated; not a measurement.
{"formula": "TlMn2Cl5", "space_group": "Cmcm", "property": "electric field gradients and quadrupole couplings", "method": {"name": "r²SCAN+U+rVV10 (U = 1.7 eV on Mn)", "program": "dft", "known_error": "In our tests on 74 crystals, none a known magnet or with a U, 83 quadrupole couplings lay typically 10% from the measured ones, but small ones can be far off, and in four salts with nearly degenerate d orbitals Fe's Mössbauer splittings were mostly 1.6 to 3 times too large."}, "notes": ["The gradients are for atoms at rest. Vzz is the tensor's principal value of largest size. A coupling is the size of eQVzz/h, for the isotope's tabulated quadrupole moment Q (Stone, IAEA, INDC(NDS)-0833, 2021). A site's number counts its element's sites in the structure's order.", "Spin–orbit coupling is left out, which can move the gradients at and beside Tl. In our tests it moved some heavy elements' by next to nothing, and Bi's in Bi₂Se₃ by over half.", "We haven't compared a gradient at Tl with measurement, so the known error doesn't cover it.", "The gradients are those of the magnetic state, whose order, uneven filling of the orbitals or slight distortion can give a site a gradient or an asymmetry that the structure's symmetry forbids. Where it makes a site's atoms differ, the largest is given. An NQR line leaves out the hyperfine field of that order, which would split it.", "The remaining notes are on the crystal's structure and ground state.", "In our tests on five chlorides and bromides, the gap in r²SCAN with a U was up to 1.5 eV too narrow.", "r²SCAN+U+rVV10 can choose the wrong magnetic order, or give one to a crystal that really has none."], "structure": {"cell": {"a": 5.232, "b": 11.632, "c": 12.709}, "sites": [["Tl", "4c", 0, 0.0124, 0.25], ["Mn", "8f", 0, 0.3525, 0.0594], ["Cl", "4c", 0, 0.2838, 0.25], ["Cl", "8f", 0, 0.1609, 0.5348], ["Cl", "8f", 0, 0.4456, 0.6193]], "relaxed_in": "r²SCAN+U+rVV10 (U = 1.7 eV on Mn)", "starting_structure": "a calculated one from the Alexandria database"}, "values": {"sites": {"Tl": {"Vzz_1e21_V_per_m2": -7.17, "asymmetry": 0.06}, "Mn": {"Vzz_1e21_V_per_m2": 3.54, "asymmetry": 0.4, "isotope": "55Mn", "quadrupole_coupling_size_MHz": 28.3, "highest_NQR_line_MHz": 8.23}, "Cl1": {"Vzz_1e21_V_per_m2": 9.33, "asymmetry": 0.48, "Vzz_axis": "along c", "isotope": "35Cl", "quadrupole_coupling_size_MHz": 18.4, "highest_NQR_line_MHz": 9.57}, "Cl2": {"Vzz_1e21_V_per_m2": -8.93, "asymmetry": 0.34, "Vzz_axis": "at 80° to its shortest bond (to Mn)", "isotope": "35Cl", "quadrupole_coupling_size_MHz": 17.6, "highest_NQR_line_MHz": 8.99}, "Cl3": {"Vzz_1e21_V_per_m2": 4.31, "asymmetry": 0.54, "Vzz_axis": "at 36° to its shortest bond (to Mn)", "isotope": "35Cl", "quadrupole_coupling_size_MHz": 8.52, "highest_NQR_line_MHz": 4.46}}}, "ground_state": {"method": "r²SCAN+U+rVV10", "program": "dft", "energy_above_hull_meV_per_atom": 36, "magnetic_order": "antiferromagnetic"}, "notes_on_the_results": {"notes": ["By Löwdin's projections, Cl1's p orbital along the axis of Vzz holds 1.81 electrons, and the two across it 1.90 each on average; Cl2's p orbital along the axis of Vzz holds 1.95 electrons, and the two across it 1.84 each on average; Cl3's p orbital along the axis of Vzz holds 1.84 electrons, and the two across it 1.86 each on average. These counts move charge from anions to cations, so they compare only between sites with like neighbours, and to about 0.03 electron. In our tests an imbalance of under 0.2 electron followed the gradient poorly."]}, "run_times": {"this_property": ["r²SCAN+U+rVV10 single point with electric field gradients (32 atoms, 72 k-points, spin-polarised): 76 s on 16 vCPUs (Intel Xeon).", "r²SCAN+U+rVV10 single point (32 atoms, 72 k-points, spin-polarised): 2.0 min on 16 vCPUs (Intel Xeon).", "Together these used 52 vCPU-minutes."]}}